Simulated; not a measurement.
{"pair": "Al–Ti", "atomic_numbers": [13, 22], "series": ["Short-range repulsion between Al and another atom", "Short-range repulsion between Ti and another atom"], "about": "The energy of two neutral atoms as they're pushed together, over that of the separate atoms in the same method. It sets how an ion scatters and slows in plasma etching, sputtering and implantation. Each value is that of the lowest electronic state found with the nuclei at rest. A real collision can be too fast to stay in that state, and can eject electrons, and in a solid the neighbours change the last few eV.", "method": "All-electron calculations in PySCF, spin-unrestricted, with scalar relativity (spin-free X2C), Gaussian nuclei, density fitting and no spin–orbit coupling. The basis is Dyall's uncontracted all-electron triple-zeta one, to which we added even-tempered diffuse functions, and d and f functions in its gaps. It has no counterpoise correction. Of the functionals, r²SCAN is the main one, and only ωB97M-V has a term for dispersion.", "search": "At each distance r²SCAN searched the spins and the numbers of filled σ, π, δ and φ orbitals, in the like double-zeta basis, with real orbitals and the symmetry C2v. It moved one electron at a time, tried the neighbouring distances' configurations and orbitals, and tried opposite spins on the two atoms. The other methods ranked up to twelve of its configurations within 2 eV of its lowest, in that basis. Its own lowest few and each of theirs were then run in the triple-zeta basis, where each method gives its lowest. They all start from r²SCAN's orbitals, so they can miss a state that it puts higher or lacks, as where Hartree–Fock would part the two spins further, or slide into another of the same symmetry. No solution's stability was tested, so one may be a saddle point, and too high. For each free atom, up to eight within 2 eV were run in every method. A d-block atom was also run from every high-spin filling of its s and d orbitals, and of their hybrids. Under about 100 eV, Hartree–Fock then made a like search of its own for the pair, and gives the lower of its two results. MP2 and CCSD(T) weren't run on that search's states.", "correlated_methods": "CCSD(T) is unrestricted MP2 in the triple-zeta basis, plus the difference between CCSD(T) and MP2 in the double-zeta one, without its highest empty orbitals. For the pair it's the lowest over the configurations that are lowest in r²SCAN, ωB97M-V or MP2. A run with an amplitude over 0.6 has broken down, and isn't counted, for the pair or for an atom. CCSD(T) also needs the same Hartree–Fock determinant in both bases. So under 100 eV it isn't given where a jump in the difference between their MP2 correlation energies suggests otherwise, as at about 0.2% of points. MP2 and CCSD(T) correlate all 35 electrons.", "formulas": "ZBL, Kr–C and Molière aren't calculations of this pair. They're the general screened Coulomb formulas that simulators of sputtering and implantation use, with the last two on Firsov's screening length, as in SDTrimSP's manual (Mutzke et al., report IPP 2019-02).", "numerical_checks": "A sample of 89 pairs was searched again, about twice as widely. Atoms with open d shells are the hardest to search, and there is one such atom in 39 of those pairs, and two in 14. Of the sample's 1845 distances, the second search was over 0.05 eV lower at 5 (at worst by 0.08 eV, for Mg–La at 2.2 Å, or 4% of its energy of 2.11 eV), and the first at 4 (at worst by 0.12 eV, for Br–Zr at 2 Å, or 7.1% of its energy of -1.67 eV). At 24 test geometries of 12 pairs, a much finer grid, exact integrals on the same density, and dropping fewer nearly dependent functions each moved r²SCAN's repulsion by at most 0.004 eV, and at most 0.7%.", "lab_check": "This sort of pair hasn't been checked against measurements, which we have only for pairs of noble gases. Pairs of noble gases missed our check against 26 curves of 14 pairs, which were fitted to the scattering of fast beams between 1954 and 1974, and mostly come from one review (Leonas, Sov. Phys. Usp. 15, 266 (1973)). At the middles of those curves, from 0.4 to 78 eV, r²SCAN's closest approach is off by a mean 5.4% (the mark was 5%, the signed mean is +3.7% and the worst 13%), CCSD(T)'s by 5.4% and the ZBL formula's by 9.7%. In its changes between pairs, of a mean 0.61 Å, r²SCAN is off by 21% (the mark was a third), with the right sign in 219 of the 222 over 0.1 Å.", "doubts": ["CCSD(T) puts the free Ti atom's configuration that is lowest in r²SCAN 0.9 eV over another. So the two methods' curves end in unlike atoms, and r²SCAN's last few eV are less sure, as are the formulas' errors against them.", "Some of these results are doubtful; see the notes after them."], "free_atoms_in_r²SCAN": {"Al": {"spin": 1, "highest_filled_level_eV": -3.33}, "Ti": {"spin": 4, "highest_filled_level_eV": -2.77, "spin_in_other_methods": {"PBE0": 2, "ωB97M-V": 2, "Hartree–Fock": 2, "MP2": 2, "CCSD(T)": 2}}}, "energies_eV": [{"distance_Å": 0.15, "r²SCAN": 10030.7, "LDA": 10015.5, "PBE0": 10029.3, "ωB97M-V": 10033.8, "Hartree–Fock": 10040.9, "MP2": 10032.2, "CCSD(T)": 10034.0, "ZBL": 9784.7, "Kr–C": 10024.8, "Molière": 9611.1}, {"distance_Å": 0.2, "r²SCAN": 5737.2, "LDA": 5724.2, "PBE0": 5735.6, "ωB97M-V": 5739.3, "Hartree–Fock": 5744.2, "MP2": 5736.9, "CCSD(T)": 5738.5, "ZBL": 5658.1, "Kr–C": 5861.1, "Molière": 5652.0}, {"distance_Å": 0.25, "r²SCAN": 3616.9, "LDA": 3605.0, "PBE0": 3615.2, "ωB97M-V": 3618.5, "Hartree–Fock": 3623.0, "MP2": 3616.3, "CCSD(T)": 3617.8, "ZBL": 3551.4, "Kr–C": 3735.2, "Molière": 3648.7}, {"distance_Å": 0.3, "r²SCAN": 2471.3, "LDA": 2460.4, "PBE0": 2469.7, "ωB97M-V": 2472.8, "Hartree–Fock": 2477.6, "MP2": 2471.0, "CCSD(T)": 2472.5, "ZBL": 2355.0, "Kr–C": 2517.0, "Molière": 2510.5}, {"distance_Å": 0.35, "r²SCAN": 1730.2, "LDA": 1720.7, "PBE0": 1729.0, "ωB97M-V": 1731.2, "Hartree–Fock": 1737.8, "MP2": 1730.0, "CCSD(T)": 1731.6, "ZBL": 1626.1, "Kr–C": 1764.0, "Molière": 1808.0}, {"distance_Å": 0.4, "r²SCAN": 1210.3, "LDA": 1202.5, "PBE0": 1209.3, "ωB97M-V": 1211.1, "Hartree–Fock": 1216.1, "MP2": 1209.6, "CCSD(T)": 1210.9, "ZBL": 1158.9, "Kr–C": 1273.1, "Molière": 1346.5}, {"distance_Å": 0.45, "r²SCAN": 867.9, "LDA": 861.2, "PBE0": 867.1, "ωB97M-V": 868.6, "Hartree–Fock": 873.0, "MP2": 867.0, "CCSD(T)": 868.2, "ZBL": 847.3, "Kr–C": 940.3, "Molière": 1028.1}, {"distance_Å": 0.5, "r²SCAN": 639.8, "LDA": 633.9, "PBE0": 639.1, "ωB97M-V": 640.4, "Hartree–Fock": 644.6, "MP2": 638.9, "CCSD(T)": 640.0, "ZBL": 632.7, "Kr–C": 707.8, "Molière": 800.0}, {"distance_Å": 0.6, "r²SCAN": 376.2, "LDA": 371.2, "PBE0": 375.7, "ωB97M-V": 376.6, "Hartree–Fock": 381.0, "MP2": 375.7, "CCSD(T)": 376.6, "ZBL": 371.0, "Kr–C": 419.8, "Molière": 504.5}, {"distance_Å": 0.7, "r²SCAN": 242.3, "LDA": 237.7, "PBE0": 241.8, "ωB97M-V": 242.4, "Hartree–Fock": 247.0, "MP2": 242.0, "CCSD(T)": 242.7, "ZBL": 229.0, "Kr–C": 261.3, "Molière": 330.1}, {"distance_Å": 0.8, "r²SCAN": 164.7, "LDA": 160.5, "PBE0": 164.4, "ωB97M-V": 164.9, "Hartree–Fock": 168.8, "MP2": 164.5, "CCSD(T)": 165.3, "ZBL": 146.9, "Kr–C": 168.8, "Molière": 221.4}, {"distance_Å": 0.9, "r²SCAN": 108.7, "LDA": 106.0, "PBE0": 108.6, "ωB97M-V": 109.5, "Hartree–Fock": 112.2, "MP2": 109.2, "CCSD(T)": 109.8, "ZBL": 97.03, "Kr–C": 112.4, "Molière": 151.2}, {"distance_Å": 1.0, "r²SCAN": 70.42, "LDA": 67.91, "PBE0": 70.41, "ωB97M-V": 71.18, "Hartree–Fock": 73.56, "MP2": 70.84, "CCSD(T)": 71.42, "ZBL": 65.63, "Kr–C": 76.56, "Molière": 104.6}, {"distance_Å": 1.1, "r²SCAN": 45.3, "LDA": 42.91, "PBE0": 45.45, "ωB97M-V": 45.83, "Hartree–Fock": 48.65, "MP2": 45.94, "CCSD(T)": 46.3, "ZBL": 45.27, "Kr–C": 53.15, "Molière": 73.1}, {"distance_Å": 1.2, "r²SCAN": 28.95, "LDA": 26.89, "PBE0": 29.15, "ωB97M-V": 29.43, "Hartree–Fock": 32.96, "MP2": 28.71, "CCSD(T)": 29.62, "ZBL": 31.76, "Kr–C": 37.45, "Molière": 51.53}, {"distance_Å": 1.3, "r²SCAN": 18.81, "LDA": 17.01, "PBE0": 19.04, "ωB97M-V": 19.26, "Hartree–Fock": 22.62, "MP2": 18.59, "CCSD(T)": 19.49, "ZBL": 22.62, "Kr–C": 26.71, "Molière": 36.59}, {"distance_Å": 1.4, "r²SCAN": 12.48, "LDA": 10.7, "PBE0": 12.61, "ωB97M-V": 12.74, "Hartree–Fock": 15.97, "MP2": 12.26, "CCSD(T)": 13.06, "ZBL": 16.33, "Kr–C": 19.24, "Molière": 26.13}, {"distance_Å": 1.5, "r²SCAN": 8.342, "LDA": 6.59, "PBE0": 8.429, "ωB97M-V": 8.556, "Hartree–Fock": 11.64, "MP2": 8.21, "CCSD(T)": 8.686, "ZBL": 11.93, "Kr–C": 13.97, "Molière": 18.76}, {"distance_Å": 1.6, "r²SCAN": 5.511, "LDA": 3.861, "PBE0": 5.631, "ωB97M-V": 5.773, "Hartree–Fock": 8.366, "MP2": 5.295, "CCSD(T)": 5.852, "ZBL": 8.82, "Kr–C": 10.21, "Molière": 13.53}, {"distance_Å": 1.8, "r²SCAN": 1.966, "LDA": 0.758, "PBE0": 2.172, "ωB97M-V": 2.548, "Hartree–Fock": 4.206, "MP2": 1.763, "CCSD(T)": 2.45, "ZBL": 4.974, "Kr–C": 5.537, "Molière": 7.114}, {"distance_Å": 2.0, "r²SCAN": -0.193, "LDA": -1.055, "PBE0": 0.017, "ωB97M-V": 0.637, "Hartree–Fock": 1.967, "MP2": 0.851, "CCSD(T)": 0.796, "ZBL": 2.911, "Kr–C": 3.052, "Molière": 3.788}, {"distance_Å": 2.2, "r²SCAN": -1.255, "LDA": -2.042, "PBE0": -1.02, "ωB97M-V": -0.357, "Hartree–Fock": 0.786, "MP2": -0.144, "CCSD(T)": -0.261, "ZBL": 1.758, "Kr–C": 1.702, "Molière": 2.038}], "closest_approach": {"about": "The turning point of a head-on collision with that energy in the centre-of-mass frame, by interpolating each method's energies.", "values": [{"energy_eV": 1, "distance_Å": {"r²SCAN": 1.875, "LDA": 1.78, "PBE0": 1.893, "ωB97M-V": 1.952, "Hartree–Fock": 2.151, "MP2": 1.969, "CCSD(T)": 1.971, "ZBL": 2.437, "Kr–C": 2.385, "Molière": 2.433}, "formulas'_errors_in_%_of_r²SCAN's_distance": {"ZBL": 30.0, "Kr–C": 27.2, "Molière": 29.8}, "of_the_methods_but_Hartree–Fock": {"spread_in_%_of_r²SCAN's_distance": 10.2, "against_ZBL": "all stop the atoms closer together"}}, {"energy_eV": 3, "distance_Å": {"r²SCAN": 1.73, "LDA": 1.643, "PBE0": 1.742, "ωB97M-V": 1.765, "Hartree–Fock": 1.892, "MP2": 1.701, "CCSD(T)": 1.756, "ZBL": 1.988, "Kr–C": 2.006, "Molière": 2.075}, "formulas'_errors_in_%_of_r²SCAN's_distance": {"ZBL": 14.9, "Kr–C": 15.9, "Molière": 19.9}, "of_the_methods_but_Hartree–Fock": {"spread_in_%_of_r²SCAN's_distance": 7.0, "against_ZBL": "all stop the atoms closer together"}}, {"energy_eV": 10, "distance_Å": {"r²SCAN": 1.455, "LDA": 1.414, "PBE0": 1.457, "ωB97M-V": 1.461, "Hartree–Fock": 1.547, "MP2": 1.451, "CCSD(T)": 1.465, "ZBL": 1.558, "Kr–C": 1.607, "Molière": 1.694}, "formulas'_errors_in_%_of_r²SCAN's_distance": {"ZBL": 7.1, "Kr–C": 10.4, "Molière": 16.4}, "of_the_methods_but_Hartree–Fock": {"spread_in_%_of_r²SCAN's_distance": 3.5, "against_ZBL": "all stop the atoms closer together"}}, {"energy_eV": 30, "distance_Å": {"r²SCAN": 1.192, "LDA": 1.176, "PBE0": 1.193, "ωB97M-V": 1.196, "Hartree–Fock": 1.225, "MP2": 1.19, "CCSD(T)": 1.197, "ZBL": 1.217, "Kr–C": 1.265, "Molière": 1.359}, "formulas'_errors_in_%_of_r²SCAN's_distance": {"ZBL": 2.1, "Kr–C": 6.2, "Molière": 14.0}, "of_the_methods_but_Hartree–Fock": {"spread_in_%_of_r²SCAN's_distance": 1.7, "against_ZBL": "all stop the atoms closer together"}}, {"energy_eV": 100, "distance_Å": {"r²SCAN": 0.92, "LDA": 0.914, "PBE0": 0.919, "ωB97M-V": 0.921, "Hartree–Fock": 0.927, "MP2": 0.921, "CCSD(T)": 0.922, "ZBL": 0.893, "Kr–C": 0.93, "Molière": 1.012}, "formulas'_errors_in_%_of_r²SCAN's_distance": {"ZBL": -2.9, "Kr–C": 1.1, "Molière": 10.1}, "of_the_methods_but_Hartree–Fock": {"spread_in_%_of_r²SCAN's_distance": 0.9, "against_ZBL": "all stop the atoms farther apart"}}, {"energy_eV": 300, "distance_Å": {"r²SCAN": 0.65, "LDA": 0.646, "PBE0": 0.649, "ωB97M-V": 0.65, "Hartree–Fock": 0.653, "MP2": 0.649, "CCSD(T)": 0.65, "ZBL": 0.643, "Kr–C": 0.67, "Molière": 0.723}, "formulas'_errors_in_%_of_r²SCAN's_distance": {"ZBL": -1.0, "Kr–C": 3.1, "Molière": 11.4}, "of_the_methods_but_Hartree–Fock": {"spread_in_%_of_r²SCAN's_distance": 0.6, "against_ZBL": "all stop the atoms farther apart"}}, {"energy_eV": 1000, "distance_Å": {"r²SCAN": 0.4282, "LDA": 0.4271, "PBE0": 0.4281, "ωB97M-V": 0.4283, "Hartree–Fock": 0.429, "MP2": 0.4281, "CCSD(T)": 0.4283, "ZBL": 0.4231, "Kr–C": 0.4396, "Molière": 0.4554}, "formulas'_errors_in_%_of_r²SCAN's_distance": {"ZBL": -1.2, "Kr–C": 2.7, "Molière": 6.3}, "of_the_methods_but_Hartree–Fock": {"spread_in_%_of_r²SCAN's_distance": 0.3, "against_ZBL": "all stop the atoms farther apart"}}, {"energy_eV": 3000, "distance_Å": {"r²SCAN": 0.2738, "LDA": 0.2733, "PBE0": 0.2737, "ωB97M-V": 0.2738, "Hartree–Fock": 0.274, "MP2": 0.2737, "CCSD(T)": 0.2738, "ZBL": 0.2699, "Kr–C": 0.277, "Molière": 0.2753}, "formulas'_errors_in_%_of_r²SCAN's_distance": {"ZBL": -1.4, "Kr–C": 1.2, "Molière": 0.6}, "of_the_methods_but_Hartree–Fock": {"spread_in_%_of_r²SCAN's_distance": 0.2, "against_ZBL": "all stop the atoms farther apart"}}]}, "momentum_transfer_cross_section": {"about": "The classical scattering integral of 1 − cos θ over the impact area, at that energy in the centre-of-mass frame, by our own quadrature. A calculated curve counts only where it's positive, so the pair's attraction is left out. The nuclear stopping is the energy that the moving atom loses to one at rest, integrated over the impact area, and so is that area times half its loss in a head-on collision. It's for the elements' mean masses, and leaves out electronic stopping.", "values": [{"energy_eV": 100, "area_Å²": {"r²SCAN": 3.16, "LDA": 3.11, "PBE0": 3.16, "ωB97M-V": 3.17, "MP2": 3.16, "CCSD(T)": 3.17, "ZBL": 3.05, "Kr–C": 3.32, "Molière": 3.91}, "formulas'_errors_in_%_of_r²SCAN's_area": {"ZBL": -3.4, "Kr–C": 5.1, "Molière": 23.7}, "nuclear_stopping": {"Al on Ti": {"energy_in_the_laboratory_eV": 156, "eV_Å²": {"r²SCAN": 228.0, "ZBL": 220.0}}, "Ti on Al": {"energy_in_the_laboratory_eV": 277, "eV_Å²": {"r²SCAN": 404.0, "ZBL": 390.0}}}}, {"energy_eV": 300, "area_Å²": {"r²SCAN": 1.75, "LDA": 1.73, "PBE0": 1.75, "ωB97M-V": 1.75, "MP2": 1.75, "CCSD(T)": 1.75, "ZBL": 1.65, "Kr–C": 1.79, "Molière": 2.12}, "formulas'_errors_in_%_of_r²SCAN's_area": {"ZBL": -5.8, "Kr–C": 2.4, "Molière": 21.1}, "nuclear_stopping": {"Al on Ti": {"energy_in_the_laboratory_eV": 469, "eV_Å²": {"r²SCAN": 378.0, "ZBL": 356.0}}, "Ti on Al": {"energy_in_the_laboratory_eV": 832, "eV_Å²": {"r²SCAN": 671.0, "ZBL": 632.0}}}}, {"energy_eV": 1000, "area_Å²": {"r²SCAN": 0.766, "LDA": 0.761, "PBE0": 0.765, "ωB97M-V": 0.766, "MP2": 0.765, "CCSD(T)": 0.766, "ZBL": 0.752, "Kr–C": 0.815, "Molière": 0.914}, "formulas'_errors_in_%_of_r²SCAN's_area": {"ZBL": -1.8, "Kr–C": 6.5, "Molière": 19.4}, "nuclear_stopping": {"Al on Ti": {"energy_in_the_laboratory_eV": 1564, "eV_Å²": {"r²SCAN": 552.0, "ZBL": 542.0}}, "Ti on Al": {"energy_in_the_laboratory_eV": 2774, "eV_Å²": {"r²SCAN": 979.0, "ZBL": 962.0}}}}, {"energy_eV": 3000, "area_Å²": {"r²SCAN": 0.34, "LDA": 0.339, "PBE0": 0.34, "ωB97M-V": 0.34, "MP2": 0.34, "CCSD(T)": 0.34, "ZBL": 0.327, "Kr–C": 0.35, "Molière": 0.361}, "formulas'_errors_in_%_of_r²SCAN's_area": {"ZBL": -3.9, "Kr–C": 2.7, "Molière": 6.0}, "nuclear_stopping": {"Al on Ti": {"energy_in_the_laboratory_eV": 4691, "eV_Å²": {"r²SCAN": 736.0, "ZBL": 708.0}}, "Ti on Al": {"energy_in_the_laboratory_eV": 8322, "eV_Å²": {"r²SCAN": 1310.0, "ZBL": 1260.0}}}}]}, "electronic_states": {"about": "In r²SCAN. The screening is the energy as a share of the bare nuclei's repulsion. The spin is the excess of electrons with one spin over those with the other, or 2S. Where S² is well over S(S + 1), the determinant mixes several spin states, and its spin needn't be the true ground state's. Other methods' spins are given where their lowest configuration's differs. A dipole is positive if the second atom's end is. The next configuration's energy is over the lowest's, and is given only where one that was run lies within 1 eV. It has to differ in its numbers of σ, π, δ or φ electrons, or of doubly filled orbitals.", "values": [{"distance_Å": 0.15, "screening": 0.365, "electrons": "17 σ, 14 π, 4 δ", "spin": 3, "S²": 3.75, "highest_filled_level_eV": -5.33, "dipole_D": -0.97, "starts_tried": 10}, {"distance_Å": 0.2, "screening": 0.279, "electrons": "17 σ, 14 π, 4 δ", "spin": 3, "S²": 3.75, "highest_filled_level_eV": -4.96, "dipole_D": -0.32, "starts_tried": 11}, {"distance_Å": 0.25, "screening": 0.22, "electrons": "17 σ, 14 π, 4 δ", "spin": 3, "S²": 3.75, "highest_filled_level_eV": -4.52, "dipole_D": 0.06, "starts_tried": 12}, {"distance_Å": 0.3, "screening": 0.18, "electrons": "17 σ, 14 π, 4 δ", "spin": 3, "S²": 3.75, "highest_filled_level_eV": -4.05, "dipole_D": -0.17, "starts_tried": 12}, {"distance_Å": 0.35, "screening": 0.147, "electrons": "18 σ, 13 π, 4 δ", "spin": 1, "S²": 0.75, "highest_filled_level_eV": -2.38, "dipole_D": 3.77, "next_configuration_eV": 0.96, "starts_tried": 6}, {"distance_Å": 0.4, "screening": 0.118, "electrons": "18 σ, 13 π, 4 δ", "spin": 1, "S²": 0.76, "highest_filled_level_eV": -2.62, "dipole_D": 3.95, "starts_tried": 6}, {"distance_Å": 0.45, "screening": 0.0948, "electrons": "18 σ, 13 π, 4 δ", "spin": 1, "S²": 0.76, "highest_filled_level_eV": -3.05, "dipole_D": 4.04, "starts_tried": 7}, {"distance_Å": 0.5, "screening": 0.0777, "electrons": "18 σ, 13 π, 4 δ", "spin": 1, "S²": 0.76, "highest_filled_level_eV": -3.41, "dipole_D": 4.15, "starts_tried": 8}, {"distance_Å": 0.6, "screening": 0.0548, "electrons": "18 σ, 13 π, 4 δ", "spin": 1, "S²": 0.76, "highest_filled_level_eV": -3.78, "dipole_D": 4.14, "next_configuration_eV": 0.88, "starts_tried": 11}, {"distance_Å": 0.7, "screening": 0.0412, "electrons": "18 σ, 13 π, 4 δ", "spin": 1, "S²": 0.76, "highest_filled_level_eV": -3.84, "dipole_D": 3.45, "starts_tried": 15}, {"distance_Å": 0.8, "screening": 0.032, "electrons": "18 σ, 14 π, 3 δ", "spin": 3, "S²": 3.77, "highest_filled_level_eV": -4.03, "dipole_D": 0.87, "spin_in_other_methods": {"LDA": 1, "PBE0": 1, "ωB97M-V": 1, "Hartree–Fock": 5, "MP2": 1, "CCSD(T)": 1}, "next_configuration_eV": 0.06, "starts_tried": 23}, {"distance_Å": 0.9, "screening": 0.0238, "electrons": "18 σ, 15 π, 2 δ", "spin": 5, "S²": 8.85, "highest_filled_level_eV": -3.48, "dipole_D": 2.16, "next_configuration_eV": 0.61, "starts_tried": 19}, {"distance_Å": 1.0, "screening": 0.0171, "electrons": "18 σ, 15 π, 2 δ", "spin": 5, "S²": 8.86, "highest_filled_level_eV": -3.15, "dipole_D": 2.19, "next_configuration_eV": 0.02, "starts_tried": 24}, {"distance_Å": 1.1, "screening": 0.0121, "electrons": "18 σ, 16 π, 1 δ", "spin": 1, "S²": 1.02, "highest_filled_level_eV": -3.19, "dipole_D": 3.24, "spin_in_other_methods": {"Hartree–Fock": 5, "MP2": 5}, "next_configuration_eV": 0.14, "starts_tried": 25}, {"distance_Å": 1.2, "screening": 0.00843, "electrons": "18 σ, 16 π, 1 δ", "spin": 1, "S²": 0.82, "highest_filled_level_eV": -2.94, "dipole_D": 3.55, "next_configuration_eV": 0.54, "starts_tried": 20}, {"distance_Å": 1.3, "screening": 0.00594, "electrons": "18 σ, 16 π, 1 δ", "spin": 1, "S²": 0.8, "highest_filled_level_eV": -2.79, "dipole_D": 3.89, "next_configuration_eV": 0.28, "starts_tried": 19}, {"distance_Å": 1.4, "screening": 0.00424, "electrons": "18 σ, 16 π, 1 δ", "spin": 1, "S²": 0.8, "highest_filled_level_eV": -2.73, "dipole_D": 4.18, "next_configuration_eV": 0.08, "starts_tried": 19}, {"distance_Å": 1.5, "screening": 0.00304, "electrons": "19 σ, 16 π", "spin": 1, "S²": 0.77, "highest_filled_level_eV": -3.65, "dipole_D": 1.69, "next_configuration_eV": 0.09, "starts_tried": 20}, {"distance_Å": 1.6, "screening": 0.00214, "electrons": "19 σ, 16 π", "spin": 1, "S²": 0.77, "highest_filled_level_eV": -3.73, "dipole_D": 1.14, "spin_in_other_methods": {"Hartree–Fock": 5}, "next_configuration_eV": 0.23, "starts_tried": 20}, {"distance_Å": 1.8, "screening": 0.000859, "electrons": "20 σ, 14 π, 1 δ", "spin": 5, "S²": 8.76, "highest_filled_level_eV": -3.87, "dipole_D": 1.33, "spin_in_other_methods": {"LDA": 1, "ωB97M-V": 1, "MP2": 1, "CCSD(T)": 1}, "next_configuration_eV": 0.17, "starts_tried": 24}, {"distance_Å": 2.0, "screening": -9.35e-05, "electrons": "20 σ, 14 π, 1 δ", "spin": 5, "S²": 8.76, "highest_filled_level_eV": -3.92, "dipole_D": 1.98, "next_configuration_eV": 0.44, "starts_tried": 18}, {"distance_Å": 2.2, "screening": -0.000671, "electrons": "20 σ, 14 π, 1 δ", "spin": 5, "S²": 8.75, "highest_filled_level_eV": -3.9, "dipole_D": 2.41, "next_configuration_eV": 0.58, "starts_tried": 17}]}, "convergence_with_the_basis": [{"distance_Å": 0.3, "r²SCAN_eV": {"double_zeta": 2502.3, "triple_zeta": 2471.3, "quadruple_zeta": 2469.7}, "triple_over_quadruple_in_%": 0.1}, {"distance_Å": 0.7, "r²SCAN_eV": {"double_zeta": 246.1, "triple_zeta": 242.3, "quadruple_zeta": 242.0}, "triple_over_quadruple_in_%": 0.1}, {"distance_Å": 1.2, "r²SCAN_eV": {"double_zeta": 29.07, "triple_zeta": 28.95, "quadruple_zeta": 28.93}, "triple_over_quadruple_in_%": 0.1}, {"distance_Å": 1.8, "r²SCAN_eV": {"double_zeta": 1.956, "triple_zeta": 1.966, "quadruple_zeta": 1.971}, "triple_over_quadruple_in_%": -0.3}], "against_VASP": {"about": "How close VASP's PAW files can come. These are other runs than those above: r²SCAN without spin and with Fermi smearing of 0.3 eV, for the pair and its atoms, so that both codes treat spin and occupations alike. The values are free energies. VASP had its PBE-made files, a cubic box of 11 Å and the stated cutoff. Its error is against PySCF with all electrons, and includes those of its frozen cores, its overlapping spheres, its cutoff and its box, and that of PySCF's basis. The box's reached 3.5% in tests with Cs, at 3 eV. VASP's error is given as a percentage only where the all-electron repulsion is over 3 eV. A null is a run that didn't converge or finish, as VASP's may not where its spheres overlap far.", "values": [{"distance_Å": 0.7, "all_electrons_eV": 241.3, "VASP_eV": {"Al and Ti at 400 eV": 31.02, "Al and Ti_pv at 400 eV": 58.07, "Al_sv_GW and Ti_sv_GW at 900 eV": null}, "error_in_%": {"Al and Ti at 400 eV": -87.1, "Al and Ti_pv at 400 eV": -75.9}}, {"distance_Å": 0.8, "all_electrons_eV": 163.8, "VASP_eV": {"Al and Ti at 400 eV": 22.94, "Al and Ti_pv at 400 eV": 39.99, "Al_sv_GW and Ti_sv_GW at 900 eV": null}, "error_in_%": {"Al and Ti at 400 eV": -86.0, "Al and Ti_pv at 400 eV": -75.6}}, {"distance_Å": 0.9, "all_electrons_eV": 109.9, "VASP_eV": {"Al and Ti at 400 eV": 18.75, "Al and Ti_pv at 400 eV": 31.54, "Al_sv_GW and Ti_sv_GW at 900 eV": null}, "error_in_%": {"Al and Ti at 400 eV": -82.9, "Al and Ti_pv at 400 eV": -71.3}}, {"distance_Å": 1.0, "all_electrons_eV": 70.66, "VASP_eV": {"Al and Ti at 400 eV": 16.31, "Al and Ti_pv at 400 eV": 27.03, "Al_sv_GW and Ti_sv_GW at 900 eV": 53.55}, "error_in_%": {"Al and Ti at 400 eV": -76.9, "Al and Ti_pv at 400 eV": -61.7, "Al_sv_GW and Ti_sv_GW at 900 eV": -24.2}}, {"distance_Å": 1.1, "all_electrons_eV": 44.54, "VASP_eV": {"Al and Ti at 400 eV": 14.62, "Al and Ti_pv at 400 eV": 23.39, "Al_sv_GW and Ti_sv_GW at 900 eV": 42.43}, "error_in_%": {"Al and Ti at 400 eV": -67.2, "Al and Ti_pv at 400 eV": -47.5, "Al_sv_GW and Ti_sv_GW at 900 eV": -4.7}}, {"distance_Å": 1.2, "all_electrons_eV": 28.08, "VASP_eV": {"Al and Ti at 400 eV": 13.01, "Al and Ti_pv at 400 eV": 19.16, "Al_sv_GW and Ti_sv_GW at 900 eV": 28.3}, "error_in_%": {"Al and Ti at 400 eV": -53.7, "Al and Ti_pv at 400 eV": -31.8, "Al_sv_GW and Ti_sv_GW at 900 eV": 0.8}}, {"distance_Å": 1.3, "all_electrons_eV": 17.85, "VASP_eV": {"Al and Ti at 400 eV": 10.89, "Al and Ti_pv at 400 eV": 14.61, "Al_sv_GW and Ti_sv_GW at 900 eV": 18.12}, "error_in_%": {"Al and Ti at 400 eV": -39.0, "Al and Ti_pv at 400 eV": -18.2, "Al_sv_GW and Ti_sv_GW at 900 eV": 1.5}}, {"distance_Å": 1.4, "all_electrons_eV": 11.43, "VASP_eV": {"Al and Ti at 400 eV": 8.452, "Al and Ti_pv at 400 eV": 10.43, "Al_sv_GW and Ti_sv_GW at 900 eV": 11.57}, "error_in_%": {"Al and Ti at 400 eV": -26.0, "Al and Ti_pv at 400 eV": -8.7, "Al_sv_GW and Ti_sv_GW at 900 eV": 1.3}}, {"distance_Å": 1.5, "all_electrons_eV": 7.274, "VASP_eV": {"Al and Ti at 400 eV": 6.1, "Al and Ti_pv at 400 eV": 7.044, "Al_sv_GW and Ti_sv_GW at 900 eV": 7.343}, "error_in_%": {"Al and Ti at 400 eV": -16.1, "Al and Ti_pv at 400 eV": -3.2, "Al_sv_GW and Ti_sv_GW at 900 eV": 1.0}}, {"distance_Å": 1.6, "all_electrons_eV": 4.486, "VASP_eV": {"Al and Ti at 400 eV": 4.066, "Al and Ti_pv at 400 eV": 4.472, "Al_sv_GW and Ti_sv_GW at 900 eV": 4.52}, "error_in_%": {"Al and Ti at 400 eV": -9.4, "Al and Ti_pv at 400 eV": -0.3, "Al_sv_GW and Ti_sv_GW at 900 eV": 0.7}}, {"distance_Å": 1.8, "all_electrons_eV": 1.191, "VASP_eV": {"Al and Ti at 400 eV": 1.166, "Al and Ti_pv at 400 eV": 1.239, "Al_sv_GW and Ti_sv_GW at 900 eV": 1.204}}, {"distance_Å": 2.0, "all_electrons_eV": -0.455, "VASP_eV": {"Al and Ti at 400 eV": -0.448, "Al and Ti_pv at 400 eV": -0.409, "Al_sv_GW and Ti_sv_GW at 900 eV": -0.445}}]}, "notes_on_the_results": {"doubts": ["At 0.8, 1.1 Å a coupled-cluster amplitude is over 0.25, so one determinant describes the pair poorly, and MP2 and CCSD(T) are less sure there."]}, "run_times": ["a free atom's levels in PySCF, in r²SCAN and then Hartree–Fock, to choose its frozen core, 2 runs (1 atoms): 2 to 5 s each on 16 vCPUs (AMD EPYC).", "all-electron runs of a free atom in PySCF: a search of its configurations in r²SCAN, and then LDA, PBE0, ωB97M-V, Hartree–Fock, MP2 and CCSD(T), 2 runs (1 atoms): 30 to 155 s each on 16 vCPUs (AMD EPYC).", "all-electron runs of the pair at each distance in PySCF: a search of its configurations in r²SCAN, and then LDA, PBE0, ωB97M-V, Hartree–Fock, MP2 and CCSD(T) (2 atoms): 7,272 s on 16 vCPUs (AMD EPYC).", "a search of the pair's configurations, in all-electron Hartree–Fock in PySCF (2 atoms): 619 s on 16 vCPUs (Intel Xeon).", "all-electron runs of a free atom in PySCF, from each high-spin filling of its s and d orbitals: r²SCAN, LDA, PBE0, ωB97M-V, Hartree–Fock, MP2 and CCSD(T) (1 atoms): 157 s on 16 vCPUs (AMD EPYC).", "all-electron r²SCAN single points without spin in PySCF, of the pair and its atoms (2 atoms): 59 s on 16 vCPUs (AMD EPYC)."]}